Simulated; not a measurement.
{"material": "amorphous B₀.₆Ge₀.₄O₁.₇ on GaN", "family": "amorphous insulators on GaN and silicon carbide", "design": {"channel": "GaN", "host": "B", "guest": "Ge", "share": 0.4, "nitrogen": 0}, "what": "one periodic stack of amorphous B₀.₆Ge₀.₄O₁.₇ and GaN(0001), with two interfaces", "formula": "Ga120B28Ge19H18N120O89", "method": "Quenched from the melt with the learned potential PET-MAD, and partly relaxed in r²SCAN with the channel's inner planes held. The barriers use this stack's line-up, HSE06 edges for the channel, and dielectric-dependent PBE0 edges for the vibrating glass. The channel is two mirrored halves, whose backs are capped with hydrogen and face each other across a gap.", "check_against_measurements": {"summary": "Barriers for holes were compared with 18 photoemission values from three groups, mostly of simple oxides on GaN. A change of insulator within one group's values was 0.63 eV off, against 1.03 eV for predicting no change, but among the metal oxides alone it was hardly better than predicting no change. Barriers for electrons failed the same check (1.6 eV off, no better than no change), and oxynitrides, the interface's own dipole and the other properties are unchecked.", "properties": {"barrier for holes": {"bar": "missed, with an error in a change of 0.63 eV, where 0.5 was allowed and predicting no change gives 1.03", "least_change_taken_as_resolved": "0.65 eV"}}, "failed": {"barrier for electrons": "an error in a change of 1.63 eV, against a bar of 0.50 and 1.60 for predicting no change"}}, "known_limit": "Against 12 measured cases on GaN and SiC, ten of this method's conduction edges were within about 0.8 eV, as often high as low. MgO's was about 3 eV too low, and that of an oxide of Al and Ti 1.5 eV too high. So a change in the barrier for electrons between insulators was no better than predicting none.", "caveats": ["By our own rule, a cell is partly crystallised if its cations' strongest Bragg peak is over half a perfect crystal's. Glassy ones have 0.15 to 0.4 of it, and some lie between.", "The hybrid's gaps of these glasses can miss those of real films by about 2 eV either way. Silica's is 9.9 eV against a measured 8.9 (Afanas'ev and Stesmans, 2000), and MgO's barriers on GaN are 2.3 eV for holes and 0.1 for electrons, against a measured 1.2 and 2.8 (Supardan and colleagues, 2019)."], "quench_ps": 13.8, "partly_crystallised": false, "strongest_bragg_peak_of_the_cations": 0.173, "barriers_ev": {"electrons": 1.508, "holes": 3.879}, "r2scan_gap_at_one_k_point_ev": 1.054, "largest_force_left_ev_angstrom": 0.099, "structure_from_learned_potential": {"lattice_angstrom": [[9.567, 5.524, 0.0], [-9.567, 5.524, 0.0], [0.0, 0.0, 48.709]], "sites_fractional": [["Ga", 0.0057, 0.5002, 0.5753], ["Ga", 0.1722, 0.8355, 0.5742], ["Ga", 0.9982, 0.9996, 0.5748], ["Ga", 0.1653, 0.3343, 0.5753], ["Ga", 0.3386, 0.6669, 0.5762], ["Ga", 0.3321, 0.1726, 0.5743], ["Ga", 0.5034, 0.4992, 0.5767], ["Ga", 0.664, 0.8314, 0.575], ["Ga", 0.5028, 0.0025, 0.5723], ["Ga", 0.6741, 0.3337, 0.5774], ["Ga", 0.8527, 0.674, 0.5772], ["Ga", 0.8333, 0.1644, 0.575], ["N", 0.173, 0.6692, 0.5627], ["N", 0.3345, 0.0055, 0.5622], ["N", 0.1609, 0.1675, 0.5616], ["N", 0.3353, 0.4984, 0.5628], ["N", 0.5007, 0.8315, 0.5614], ["N", 0.5075, 0.3351, 0.5632], ["N", 0.6754, 0.6671, 0.5654], ["N", 0.8291, 0.9956, 0.5617], ["N", 0.6707, 0.1692, 0.5619], ["N", 0.8388, 0.5019, 0.5634], ["N", 0.0087, 0.8395, 0.5616], ["N", 0.9996, 0.331, 0.562], ["Ga", 0.1677, 0.6668, 0.5227], ["Ga", 0.3328, 0.0007, 0.5222], ["Ga", 0.1652, 0.1667, 0.5222], ["Ga", 0.3334, 0.4996, 0.5229], ["Ga", 0.5, 0.8323, 0.522], ["Ga", 0.5019, 0.3338, 0.5231], ["Ga", 0.6684, 0.6666, 0.5237], ["Ga", 0.8327, 0.9995, 0.5223], ["Ga", 0.6681, 0.1681, 0.5224], ["Ga", 0.8338, 0.5001, 0.5233], ["Ga", 0.0008, 0.8341, 0.5222], ["Ga", 0.0, 0.3327, 0.5224], ["N", 0.0, 0.5, 0.5096], ["N", 0.1667, 0.8333, 0.5096], ["N", 0.0, 0.0, 0.5096], ["N", 0.1667, 0.3333, 0.5096], ["N", 0.3333, 0.6667, 0.5096], ["N", 0.3333, 0.1667, 0.5096], ["N", 0.5, 0.5, 0.5096], ["N", 0.6667, 0.8333, 0.5096], ["N", 0.5, 0.0, 0.5096], ["N", 0.6667, 0.3333, 0.5096], ["N", 0.8333, 0.6667, 0.5096], ["N", 0.8333, 0.1667, 0.5096], ["Ga", 0.0, 0.5, 0.4694], ["Ga", 0.1667, 0.8333, 0.4694], ["Ga", 0.0, 0.0, 0.4694], ["Ga", 0.1667, 0.3333, 0.4694], ["Ga", 0.3333, 0.6667, 0.4694], ["Ga", 0.3333, 0.1667, 0.4694], ["Ga", 0.5, 0.5, 0.4694], ["Ga", 0.6667, 0.8333, 0.4694], ["Ga", 0.5, 0.0, 0.4694], ["Ga", 0.6667, 0.3333, 0.4694], ["Ga", 0.8333, 0.6667, 0.4694], ["Ga", 0.8333, 0.1667, 0.4694], ["N", 0.1667, 0.6667, 0.4562], ["N", 0.3333, 1.0, 0.4562], ["N", 0.1667, 0.1667, 0.4562], ["N", 0.3333, 0.5, 0.4562], ["N", 0.5, 0.8333, 0.4562], ["N", 0.5, 0.3333, 0.4562], ["N", 0.6667, 0.6667, 0.4562], ["N", 0.8333, 1.0, 0.4562], ["N", 0.6667, 0.1667, 0.4562], ["N", 0.8333, 0.5, 0.4562], ["N", 0.0, 0.8333, 0.4562], ["N", 1.0, 0.3333, 0.4562], ["Ga", 0.1667, 0.6667, 0.4161], ["Ga", 0.3333, 1.0, 0.4161], ["Ga", 0.1667, 0.1667, 0.4161], ["Ga", 0.3333, 0.5, 0.4161], ["Ga", 0.5, 0.8333, 0.4161], ["Ga", 0.5, 0.3333, 0.4161], ["Ga", 0.6667, 0.6667, 0.4161], ["Ga", 0.8333, 1.0, 0.4161], ["Ga", 0.6667, 0.1667, 0.4161], ["Ga", 0.8333, 0.5, 0.4161], ["Ga", 0.0, 0.8333, 0.4161], ["Ga", 1.0, 0.3333, 0.4161], ["N", 0.0, 0.5, 0.4029], ["N", 0.1667, 0.8333, 0.4029], ["N", 0.0, 0.0, 0.4029], ["N", 0.1667, 0.3333, 0.4029], ["N", 0.3333, 0.6667, 0.4029], ["N", 0.3333, 0.1667, 0.4029], ["N", 0.5, 0.5, 0.4029], ["N", 0.6667, 0.8333, 0.4029], ["N", 0.5, 0.0, 0.4029], ["N", 0.6667, 0.3333, 0.4029], ["N", 0.8333, 0.6667, 0.4029], ["N", 0.8333, 0.1667, 0.4029], ["Ga", 0.0, 0.5, 0.3627], ["Ga", 0.1667, 0.8333, 0.3627], ["Ga", 0.0, 0.0, 0.3627], ["Ga", 0.1667, 0.3333, 0.3627], ["Ga", 0.3333, 0.6667, 0.3627], ["Ga", 0.3333, 0.1667, 0.3627], ["Ga", 0.5, 0.5, 0.3627], ["Ga", 0.6667, 0.8333, 0.3627], ["Ga", 0.5, 0.0, 0.3627], ["Ga", 0.6667, 0.3333, 0.3627], ["Ga", 0.8333, 0.6667, 0.3627], ["Ga", 0.8333, 0.1667, 0.3627], ["N", 0.1667, 0.6667, 0.3496], ["N", 0.3333, 1.0, 0.3496], ["N", 0.1667, 0.1667, 0.3496], ["N", 0.3333, 0.5, 0.3496], ["N", 0.5, 0.8333, 0.3496], ["N", 0.5, 0.3333, 0.3496], ["N", 0.6667, 0.6667, 0.3496], ["N", 0.8333, 1.0, 0.3496], ["N", 0.6667, 0.1667, 0.3496], ["N", 0.8333, 0.5, 0.3496], ["N", 0.0, 0.8333, 0.3496], ["N", 1.0, 0.3333, 0.3496], ["H", 0.3333, 1.0, 0.3287], ["H", 0.1667, 0.1667, 0.3287], ["H", 0.3333, 0.5, 0.3287], ["H", 0.5, 0.8333, 0.3287], ["H", 0.6667, 0.6667, 0.3287], ["H", 0.6667, 0.1667, 0.3287], ["H", 0.8333, 0.5, 0.3287], ["H", 0.0, 0.8333, 0.3287], ["H", 1.0, 0.3333, 0.3287], ["Ga", 0.994, 0.4953, 0.9994], ["Ga", 0.1655, 0.8335, 0.9998], ["Ga", 1.0, 0.0006, 0.9986], ["Ga", 0.1605, 0.3241, 0.9976], ["Ga", 0.3317, 0.6675, 0.9992], ["Ga", 0.334, 0.159, 0.9987], ["Ga", 0.495, 0.4961, 0.9996], ["Ga", 0.6648, 0.8278, 0.0006], ["Ga", 0.5012, 0.9968, 0.0014], ["Ga", 0.6673, 0.3352, 0.9996], ["Ga", 0.8287, 0.6648, 0.9978], ["Ga", 0.8303, 0.1649, 0.0013], ["N", 0.1615, 0.6627, 0.0119], ["N", 0.3352, 0.9948, 0.0142], ["N", 0.1697, 0.1638, 0.0127], ["N", 0.3264, 0.4958, 0.0112], ["N", 0.4995, 0.8314, 0.0148], ["N", 0.4982, 0.3289, 0.0126], ["N", 0.6629, 0.6615, 0.0134], ["N", 0.8305, 0.997, 0.0132], ["N", 0.663, 0.1681, 0.0134], ["N", 0.8309, 0.5008, 0.0132], ["N", 0.9944, 0.8308, 0.012], ["N", 0.9981, 0.3311, 0.0131], ["Ga", 0.1662, 0.6663, 0.0524], ["Ga", 0.3337, 0.9996, 0.0534], ["Ga", 0.1674, 0.1664, 0.0525], ["Ga", 0.3321, 0.4993, 0.0521], ["Ga", 0.5001, 0.8331, 0.0538], ["Ga", 0.4997, 0.3322, 0.0526], ["Ga", 0.6666, 0.6659, 0.053], ["Ga", 0.8331, 0.9992, 0.053], ["Ga", 0.6659, 0.1672, 0.0534], ["Ga", 0.8331, 0.5006, 0.0529], ["Ga", 0.9987, 0.8329, 0.0523], ["Ga", 0.0006, 0.3335, 0.0529], ["N", 0.0, 0.5, 0.0665], ["N", 0.1667, 0.8333, 0.0665], ["N", 0.0, 0.0, 0.0665], ["N", 0.1667, 0.3333, 0.0665], ["N", 0.3333, 0.6667, 0.0665], ["N", 0.3333, 0.1667, 0.0665], ["N", 0.5, 0.5, 0.0665], ["N", 0.6667, 0.8333, 0.0665], ["N", 0.5, 0.0, 0.0665], ["N", 0.6667, 0.3333, 0.0665], ["N", 0.8333, 0.6667, 0.0665], ["N", 0.8333, 0.1667, 0.0665], ["Ga", 0.0, 0.5, 0.1066], ["Ga", 0.1667, 0.8333, 0.1066], ["Ga", 0.0, 0.0, 0.1066], ["Ga", 0.1667, 0.3333, 0.1066], ["Ga", 0.3333, 0.6667, 0.1066], ["Ga", 0.3333, 0.1667, 0.1066], ["Ga", 0.5, 0.5, 0.1066], ["Ga", 0.6667, 0.8333, 0.1066], ["Ga", 0.5, 0.0, 0.1066], ["Ga", 0.6667, 0.3333, 0.1066], ["Ga", 0.8333, 0.6667, 0.1066], ["Ga", 0.8333, 0.1667, 0.1066], ["N", 0.1667, 0.6667, 0.1198], ["N", 0.3333, 1.0, 0.1198], ["N", 0.1667, 0.1667, 0.1198], ["N", 0.3333, 0.5, 0.1198], ["N", 0.5, 0.8333, 0.1198], ["N", 0.5, 0.3333, 0.1198], ["N", 0.6667, 0.6667, 0.1198], ["N", 0.8333, 1.0, 0.1198], ["N", 0.6667, 0.1667, 0.1198], ["N", 0.8333, 0.5, 0.1198], ["N", 0.0, 0.8333, 0.1198], ["N", 1.0, 0.3333, 0.1198], ["Ga", 0.1667, 0.6667, 0.16], ["Ga", 0.3333, 1.0, 0.16], ["Ga", 0.1667, 0.1667, 0.16], ["Ga", 0.3333, 0.5, 0.16], ["Ga", 0.5, 0.8333, 0.16], ["Ga", 0.5, 0.3333, 0.16], ["Ga", 0.6667, 0.6667, 0.16], ["Ga", 0.8333, 1.0, 0.16], ["Ga", 0.6667, 0.1667, 0.16], ["Ga", 0.8333, 0.5, 0.16], ["Ga", 0.0, 0.8333, 0.16], ["Ga", 1.0, 0.3333, 0.16], ["N", 0.0, 0.5, 0.1731], ["N", 0.1667, 0.8333, 0.1731], ["N", 0.0, 0.0, 0.1731], ["N", 0.1667, 0.3333, 0.1731], ["N", 0.3333, 0.6667, 0.1731], ["N", 0.3333, 0.1667, 0.1731], ["N", 0.5, 0.5, 0.1731], ["N", 0.6667, 0.8333, 0.1731], ["N", 0.5, 0.0, 0.1731], ["N", 0.6667, 0.3333, 0.1731], ["N", 0.8333, 0.6667, 0.1731], ["N", 0.8333, 0.1667, 0.1731], ["Ga", 0.0, 0.5, 0.2133], ["Ga", 0.1667, 0.8333, 0.2133], ["Ga", 0.0, 0.0, 0.2133], ["Ga", 0.1667, 0.3333, 0.2133], ["Ga", 0.3333, 0.6667, 0.2133], ["Ga", 0.3333, 0.1667, 0.2133], ["Ga", 0.5, 0.5, 0.2133], ["Ga", 0.6667, 0.8333, 0.2133], ["Ga", 0.5, 0.0, 0.2133], ["Ga", 0.6667, 0.3333, 0.2133], ["Ga", 0.8333, 0.6667, 0.2133], ["Ga", 0.8333, 0.1667, 0.2133], ["N", 0.1667, 0.6667, 0.2264], ["N", 0.3333, 1.0, 0.2264], ["N", 0.1667, 0.1667, 0.2264], ["N", 0.3333, 0.5, 0.2264], ["N", 0.5, 0.8333, 0.2264], ["N", 0.5, 0.3333, 0.2264], ["N", 0.6667, 0.6667, 0.2264], ["N", 0.8333, 1.0, 0.2264], ["N", 0.6667, 0.1667, 0.2264], ["N", 0.8333, 0.5, 0.2264], ["N", 0.0, 0.8333, 0.2264], ["N", 1.0, 0.3333, 0.2264], ["H", 0.3333, 1.0, 0.2474], ["H", 0.1667, 0.1667, 0.2474], ["H", 0.3333, 0.5, 0.2474], ["H", 0.5, 0.8333, 0.2474], ["H", 0.6667, 0.6667, 0.2474], ["H", 0.6667, 0.1667, 0.2474], ["H", 0.8333, 0.5, 0.2474], ["H", 0.0, 0.8333, 0.2474], ["H", 1.0, 0.3333, 0.2474], ["O", 0.3425, 0.4799, 0.9019], ["O", 0.1015, 0.4542, 0.6552], ["O", 0.9703, 0.1521, 0.9245], ["O", 0.9866, 0.0304, 0.9624], ["Ge", 0.9382, 0.6603, 0.7569], ["B", 0.0251, 0.1566, 0.951], ["B", 0.2543, 0.006, 0.9034], ["B", 0.0552, 0.7705, 0.6266], ["O", 0.6132, 0.8454, 0.8344], ["O", 0.2275, 0.5945, 0.7492], ["O", 0.9045, 0.497, 0.6566], ["B", 0.3661, 0.0412, 0.7559], ["Ge", 0.8303, 0.9947, 0.6255], ["O", 0.4855, 0.4888, 0.6143], ["O", 0.7751, 0.5004, 0.8167], ["O", 0.7114, 0.3292, 0.6138], ["Ge", 0.5359, 0.6616, 0.6998], ["B", 0.2065, 0.4108, 0.8928], ["O", 0.8847, 0.3421, 0.7038], ["O", 0.4231, 0.3314, 0.8667], ["O", 0.702, 0.3752, 0.9591], ["O", 0.5014, 0.5666, 0.8087], ["O", 0.5793, 0.6269, 0.868], ["O", 0.973, 0.1551, 0.7978], ["O", 0.3698, 0.7327, 0.9636], ["Ge", 0.8412, 0.3479, 0.7379], ["O", 0.8253, 0.3254, 0.804], ["O", 0.8166, 0.6554, 0.7793], ["O", 0.8946, 0.9792, 0.7509], ["O", 0.4613, 0.3148, 0.7418], ["B", 0.6873, 0.9791, 0.825], ["O", 0.1565, 0.2974, 0.8749], ["O", 0.196, 0.8371, 0.6143], ["O", 0.7699, 0.7141, 0.8222], ["O", 0.1743, 0.067, 0.8482], ["O", 0.7975, 0.6519, 0.9601], ["O", 0.3848, 0.1305, 0.6993], ["O", 0.2933, 0.1987, 0.609], ["O", 0.2106, 0.8881, 0.691], ["Ge", 0.4968, 0.756, 0.6376], ["O", 0.6105, 0.3316, 0.6663], ["O", 0.9096, 0.1483, 0.6937], ["B", 0.1132, 0.4392, 0.6276], ["O", 0.3047, 0.9708, 0.9245], ["O", 0.1177, 0.6503, 0.6786], ["O", 0.1161, 0.7701, 0.7734], ["O", 0.0813, 0.8215, 0.8402], ["Ge", 0.3351, 0.3476, 0.6274], ["O", 0.8322, 0.3805, 0.9206], ["O", 0.9577, 0.4715, 0.9624], ["O", 0.2347, 0.6812, 0.8533], ["O", 0.9478, 0.6934, 0.6101], ["O", 0.3976, 0.8236, 0.7491], ["Ge", 0.3705, 0.9352, 0.6325], ["O", 0.6868, 0.3535, 0.7357], ["O", 0.1162, 0.285, 0.9613], ["O", 0.3445, 0.3092, 0.6618], ["B", 0.1652, 0.9151, 0.7811], ["O", 0.2384, 0.122, 0.9037], ["O", 0.6894, 0.7902, 0.7151], ["O", 0.9638, 0.5744, 0.879], ["O", 0.84, 0.2128, 0.7559], ["O", 0.6154, 0.799, 0.9638], ["B", 0.0362, 0.5294, 0.6638], ["O", 0.0541, 0.7945, 0.6539], ["Ge", 0.0316, 0.0831, 0.7733], ["O", 0.5014, 0.9913, 0.6089], ["Ge", 0.8276, 0.1785, 0.7918], ["B", 0.3457, 0.6959, 0.7349], ["B", 0.3597, 0.497, 0.81], ["O", 0.269, 0.9817, 0.7354], ["B", 0.2778, 0.648, 0.8301], ["O", 0.0596, 0.4918, 0.61], ["O", 0.2142, 0.9223, 0.8798], ["O", 0.4236, 0.8467, 0.6551], ["B", 0.4495, 0.4245, 0.7325], ["Ge", 0.0679, 0.6625, 0.8514], ["O", 0.9552, 0.9614, 0.6953], ["Ge", 0.2617, 0.728, 0.7735], ["Ge", 0.9513, 0.4218, 0.8941], ["O", 0.793, 0.1643, 0.9647], ["O", 0.7135, 0.0287, 0.9248], ["O", 0.3536, 0.1219, 0.9629], ["Ge", 0.752, 0.3404, 0.648], ["O", 0.8377, 0.069, 0.8844], ["O", 0.6822, 0.0109, 0.7976], ["O", 0.3686, 0.6656, 0.6133], ["B", 0.8264, 0.1518, 0.8658], ["B", 0.7876, 0.6217, 0.807], ["O", 0.5367, 0.6717, 0.6637], ["O", 0.85, 0.148, 0.612], ["Ge", 0.6483, 0.5076, 0.9475], ["B", 0.8938, 0.0283, 0.6827], ["B", 0.8697, 0.4533, 0.8153], ["O", 0.1816, 0.366, 0.617], ["O", 0.5511, 0.9738, 0.9615], ["B", 0.5526, 0.2673, 0.743], ["O", 0.3582, 0.4481, 0.747], ["B", 0.6912, 0.0582, 0.9509], ["B", 0.8562, 0.232, 0.6866], ["O", 0.1223, 0.4623, 0.9004], ["O", 0.0058, 0.5444, 0.8223], ["Ge", 0.8653, 0.864, 0.7241], ["O", 0.3072, 0.7341, 0.8069], ["O", 0.4923, 0.4653, 0.9627], ["O", 0.5179, 0.5004, 0.7097], ["O", 0.9516, 0.9574, 0.6112], ["B", 0.279, 0.9911, 0.9519], ["O", 0.1788, 0.2187, 0.7572], ["O", 0.5041, 0.1342, 0.7526], ["O", 0.3083, 0.9942, 0.7818], ["B", 0.1566, 0.9396, 0.8566], ["B", 0.287, 0.9994, 0.7074], ["Ge", 0.4902, 0.4788, 0.8891], ["O", 0.9287, 0.7462, 0.7279], ["B", 0.8436, 0.0835, 0.9129], ["B", 0.1237, 0.776, 0.6754], ["O", 0.1786, 0.8732, 0.9639], ["B", 0.8395, 0.4095, 0.9483], ["O", 0.3945, 0.6773, 0.711], ["O", 0.2754, 0.389, 0.793], ["O", 0.6179, 0.492, 0.9117], ["Ge", 0.2461, 0.2045, 0.8729], ["Ge", 0.6104, 0.6862, 0.8349], ["O", 0.7711, 0.0972, 0.84], ["O", 0.6567, 0.8464, 0.6154], ["B", 0.5071, 0.8227, 0.9613], ["O", 0.3638, 0.0747, 0.6454], ["O", 0.0697, 0.9526, 0.7845], ["O", 0.7834, 0.2112, 0.6627], ["O", 0.9557, 0.517, 0.7506], ["O", 0.8673, 0.2908, 0.8687], ["O", 0.2956, 0.5356, 0.8294], ["B", 0.2716, 0.3516, 0.7663], ["O", 0.8118, 0.9674, 0.6602], ["Ge", 0.4326, 0.2152, 0.6678]]}, "structure_after_r2scan": {"lattice_angstrom": [[9.567, 5.524, 0.0], [-9.567, 5.524, 0.0], [0.0, 0.0, 48.709]], "sites_fractional": [["Ga", 0.0062, 0.501, 0.5754], ["Ga", 0.1718, 0.8364, 0.5741], ["Ga", 0.999, 0.0013, 0.5753], ["Ga", 0.1657, 0.3362, 0.5752], ["Ga", 0.3386, 0.6683, 0.5763], ["Ga", 0.3338, 0.1741, 0.5746], ["Ga", 0.5038, 0.5011, 0.5771], ["Ga", 0.6652, 0.8341, 0.5755], ["Ga", 0.5029, 0.0052, 0.5729], ["Ga", 0.6741, 0.3351, 0.5779], ["Ga", 0.8514, 0.6743, 0.578], ["Ga", 0.8342, 0.1669, 0.5752], ["N", 0.173, 0.6703, 0.5628], ["N", 0.3339, 0.0062, 0.5622], ["N", 0.1628, 0.1694, 0.5622], ["N", 0.3359, 0.5004, 0.563], ["N", 0.5017, 0.8347, 0.5621], ["N", 0.5083, 0.3374, 0.5635], ["N", 0.6754, 0.6693, 0.5658], ["N", 0.8303, 0.9979, 0.5621], ["N", 0.6714, 0.1713, 0.5622], ["N", 0.8395, 0.5035, 0.5639], ["N", 0.0076, 0.8399, 0.5621], ["N", 0.0005, 0.3324, 0.562], ["Ga", 0.1677, 0.667, 0.5226], ["Ga", 0.3328, 0.0009, 0.5222], ["Ga", 0.1655, 0.1669, 0.5224], ["Ga", 0.3335, 0.4999, 0.5228], ["Ga", 0.5001, 0.833, 0.5222], ["Ga", 0.5021, 0.3343, 0.5232], ["Ga", 0.6684, 0.6669, 0.5237], ["Ga", 0.8328, 0.9998, 0.5224], ["Ga", 0.6681, 0.1684, 0.5225], ["Ga", 0.8338, 0.5003, 0.5234], ["Ga", 0.0006, 0.8342, 0.5224], ["Ga", 0.0001, 0.3329, 0.5223], ["N", 0.0, 0.5, 0.5096], ["N", 0.1667, 0.8333, 0.5096], ["N", 0.0, 0.0, 0.5096], ["N", 0.1667, 0.3333, 0.5096], ["N", 0.3333, 0.6667, 0.5096], ["N", 0.3333, 0.1667, 0.5096], ["N", 0.5, 0.5, 0.5096], ["N", 0.6667, 0.8333, 0.5096], ["N", 0.5, 0.0, 0.5096], ["N", 0.6667, 0.3333, 0.5096], ["N", 0.8333, 0.6667, 0.5096], ["N", 0.8333, 0.1667, 0.5096], ["Ga", 0.0, 0.5, 0.4694], ["Ga", 0.1667, 0.8333, 0.4694], ["Ga", 0.0, 0.0, 0.4694], ["Ga", 0.1667, 0.3333, 0.4694], ["Ga", 0.3333, 0.6667, 0.4694], ["Ga", 0.3333, 0.1667, 0.4694], ["Ga", 0.5, 0.5, 0.4694], ["Ga", 0.6667, 0.8333, 0.4694], ["Ga", 0.5, 0.0, 0.4694], ["Ga", 0.6667, 0.3333, 0.4694], ["Ga", 0.8333, 0.6667, 0.4694], ["Ga", 0.8333, 0.1667, 0.4694], ["N", 0.1667, 0.6667, 0.4562], ["N", 0.3333, 1.0, 0.4562], ["N", 0.1667, 0.1667, 0.4562], ["N", 0.3333, 0.5, 0.4562], ["N", 0.5, 0.8333, 0.4562], ["N", 0.5, 0.3333, 0.4562], ["N", 0.6667, 0.6667, 0.4562], ["N", 0.8333, 1.0, 0.4562], ["N", 0.6667, 0.1667, 0.4562], ["N", 0.8333, 0.5, 0.4562], ["N", 0.0, 0.8333, 0.4562], ["N", 1.0, 0.3333, 0.4562], ["Ga", 0.1667, 0.6667, 0.4161], ["Ga", 0.3333, 1.0, 0.4161], ["Ga", 0.1667, 0.1667, 0.4161], ["Ga", 0.3333, 0.5, 0.4161], ["Ga", 0.5, 0.8333, 0.4161], ["Ga", 0.5, 0.3333, 0.4161], ["Ga", 0.6667, 0.6667, 0.4161], ["Ga", 0.8333, 1.0, 0.4161], ["Ga", 0.6667, 0.1667, 0.4161], ["Ga", 0.8333, 0.5, 0.4161], ["Ga", 0.0, 0.8333, 0.4161], ["Ga", 1.0, 0.3333, 0.4161], ["N", 0.0, 0.5, 0.4029], ["N", 0.1667, 0.8333, 0.4029], ["N", 0.0, 0.0, 0.4029], ["N", 0.1667, 0.3333, 0.4029], ["N", 0.3333, 0.6667, 0.4029], ["N", 0.3333, 0.1667, 0.4029], ["N", 0.5, 0.5, 0.4029], ["N", 0.6667, 0.8333, 0.4029], ["N", 0.5, 0.0, 0.4029], ["N", 0.6667, 0.3333, 0.4029], ["N", 0.8333, 0.6667, 0.4029], ["N", 0.8333, 0.1667, 0.4029], ["Ga", 0.0, 0.5, 0.3627], ["Ga", 0.1667, 0.8333, 0.3627], ["Ga", 0.0, 0.0, 0.3627], ["Ga", 0.1667, 0.3333, 0.3627], ["Ga", 0.3333, 0.6667, 0.3627], ["Ga", 0.3333, 0.1667, 0.3627], ["Ga", 0.5, 0.5, 0.3627], ["Ga", 0.6667, 0.8333, 0.3627], ["Ga", 0.5, 0.0, 0.3627], ["Ga", 0.6667, 0.3333, 0.3627], ["Ga", 0.8333, 0.6667, 0.3627], ["Ga", 0.8333, 0.1667, 0.3627], ["N", 0.1667, 0.6667, 0.3496], ["N", 0.3333, 1.0, 0.3496], ["N", 0.1667, 0.1667, 0.3496], ["N", 0.3333, 0.5, 0.3496], ["N", 0.5, 0.8333, 0.3496], ["N", 0.5, 0.3333, 0.3496], ["N", 0.6667, 0.6667, 0.3496], ["N", 0.8333, 1.0, 0.3496], ["N", 0.6667, 0.1667, 0.3496], ["N", 0.8333, 0.5, 0.3496], ["N", 0.0, 0.8333, 0.3496], ["N", 1.0, 0.3333, 0.3496], ["H", 0.3333, 1.0, 0.3287], ["H", 0.1667, 0.1667, 0.3287], ["H", 0.3333, 0.5, 0.3287], ["H", 0.5, 0.8333, 0.3287], ["H", 0.6667, 0.6667, 0.3287], ["H", 0.6667, 0.1667, 0.3287], ["H", 0.8333, 0.5, 0.3287], ["H", 0.0, 0.8333, 0.3287], ["H", 1.0, 0.3333, 0.3287], ["Ga", 0.9935, 0.495, 0.9998], ["Ga", 0.1651, 0.8338, 0.0003], ["Ga", 0.9993, 0.0006, 0.999], ["Ga", 0.1596, 0.3236, 0.9979], ["Ga", 0.3313, 0.6679, 0.9996], ["Ga", 0.3335, 0.1591, 0.9992], ["Ga", 0.4944, 0.4959, 0.0002], ["Ga", 0.6643, 0.8275, 0.0011], ["Ga", 0.5016, 0.9973, 0.002], ["Ga", 0.6668, 0.3355, 0.0004], ["Ga", 0.8287, 0.6652, 0.9986], ["Ga", 0.83, 0.1651, 0.0017], ["N", 0.1615, 0.663, 0.012], ["N", 0.3355, 0.9953, 0.0143], ["N", 0.1693, 0.1638, 0.0129], ["N", 0.3258, 0.4958, 0.0113], ["N", 0.4993, 0.8315, 0.015], ["N", 0.4978, 0.3288, 0.0128], ["N", 0.6625, 0.6615, 0.0136], ["N", 0.8301, 0.9973, 0.0133], ["N", 0.6632, 0.1685, 0.0136], ["N", 0.8309, 0.501, 0.0135], ["N", 0.9944, 0.8312, 0.0123], ["N", 0.9979, 0.331, 0.0132], ["Ga", 0.1661, 0.6663, 0.0526], ["Ga", 0.3338, 0.9997, 0.0536], ["Ga", 0.1673, 0.1665, 0.0526], ["Ga", 0.3318, 0.4991, 0.0523], ["Ga", 0.5, 0.8331, 0.054], ["Ga", 0.4995, 0.3322, 0.0529], ["Ga", 0.6666, 0.666, 0.0532], ["Ga", 0.8331, 0.9993, 0.0531], ["Ga", 0.6659, 0.1672, 0.0536], ["Ga", 0.8332, 0.5008, 0.0532], ["Ga", 0.9986, 0.8331, 0.0525], ["Ga", 0.0005, 0.3335, 0.053], ["N", 0.0, 0.5, 0.0665], ["N", 0.1667, 0.8333, 0.0665], ["N", 0.0, 0.0, 0.0665], ["N", 0.1667, 0.3333, 0.0665], ["N", 0.3333, 0.6667, 0.0665], ["N", 0.3333, 0.1667, 0.0665], ["N", 0.5, 0.5, 0.0665], ["N", 0.6667, 0.8333, 0.0665], ["N", 0.5, 0.0, 0.0665], ["N", 0.6667, 0.3333, 0.0665], ["N", 0.8333, 0.6667, 0.0665], ["N", 0.8333, 0.1667, 0.0665], ["Ga", 0.0, 0.5, 0.1066], ["Ga", 0.1667, 0.8333, 0.1066], ["Ga", 0.0, 0.0, 0.1066], ["Ga", 0.1667, 0.3333, 0.1066], ["Ga", 0.3333, 0.6667, 0.1066], ["Ga", 0.3333, 0.1667, 0.1066], ["Ga", 0.5, 0.5, 0.1066], ["Ga", 0.6667, 0.8333, 0.1066], ["Ga", 0.5, 0.0, 0.1066], ["Ga", 0.6667, 0.3333, 0.1066], ["Ga", 0.8333, 0.6667, 0.1066], ["Ga", 0.8333, 0.1667, 0.1066], ["N", 0.1667, 0.6667, 0.1198], ["N", 0.3333, 1.0, 0.1198], ["N", 0.1667, 0.1667, 0.1198], ["N", 0.3333, 0.5, 0.1198], ["N", 0.5, 0.8333, 0.1198], ["N", 0.5, 0.3333, 0.1198], ["N", 0.6667, 0.6667, 0.1198], ["N", 0.8333, 1.0, 0.1198], ["N", 0.6667, 0.1667, 0.1198], ["N", 0.8333, 0.5, 0.1198], ["N", 0.0, 0.8333, 0.1198], ["N", 1.0, 0.3333, 0.1198], ["Ga", 0.1667, 0.6667, 0.16], ["Ga", 0.3333, 1.0, 0.16], ["Ga", 0.1667, 0.1667, 0.16], ["Ga", 0.3333, 0.5, 0.16], ["Ga", 0.5, 0.8333, 0.16], ["Ga", 0.5, 0.3333, 0.16], ["Ga", 0.6667, 0.6667, 0.16], ["Ga", 0.8333, 1.0, 0.16], ["Ga", 0.6667, 0.1667, 0.16], ["Ga", 0.8333, 0.5, 0.16], ["Ga", 0.0, 0.8333, 0.16], ["Ga", 1.0, 0.3333, 0.16], ["N", 0.0, 0.5, 0.1731], ["N", 0.1667, 0.8333, 0.1731], ["N", 0.0, 0.0, 0.1731], ["N", 0.1667, 0.3333, 0.1731], ["N", 0.3333, 0.6667, 0.1731], ["N", 0.3333, 0.1667, 0.1731], ["N", 0.5, 0.5, 0.1731], ["N", 0.6667, 0.8333, 0.1731], ["N", 0.5, 0.0, 0.1731], ["N", 0.6667, 0.3333, 0.1731], ["N", 0.8333, 0.6667, 0.1731], ["N", 0.8333, 0.1667, 0.1731], ["Ga", 0.0, 0.5, 0.2133], ["Ga", 0.1667, 0.8333, 0.2133], ["Ga", 0.0, 0.0, 0.2133], ["Ga", 0.1667, 0.3333, 0.2133], ["Ga", 0.3333, 0.6667, 0.2133], ["Ga", 0.3333, 0.1667, 0.2133], ["Ga", 0.5, 0.5, 0.2133], ["Ga", 0.6667, 0.8333, 0.2133], ["Ga", 0.5, 0.0, 0.2133], ["Ga", 0.6667, 0.3333, 0.2133], ["Ga", 0.8333, 0.6667, 0.2133], ["Ga", 0.8333, 0.1667, 0.2133], ["N", 0.1667, 0.6667, 0.2264], ["N", 0.3333, 1.0, 0.2264], ["N", 0.1667, 0.1667, 0.2264], ["N", 0.3333, 0.5, 0.2264], ["N", 0.5, 0.8333, 0.2264], ["N", 0.5, 0.3333, 0.2264], ["N", 0.6667, 0.6667, 0.2264], ["N", 0.8333, 1.0, 0.2264], ["N", 0.6667, 0.1667, 0.2264], ["N", 0.8333, 0.5, 0.2264], ["N", 0.0, 0.8333, 0.2264], ["N", 1.0, 0.3333, 0.2264], ["H", 0.3333, 1.0, 0.2474], ["H", 0.1667, 0.1667, 0.2474], ["H", 0.3333, 0.5, 0.2474], ["H", 0.5, 0.8333, 0.2474], ["H", 0.6667, 0.6667, 0.2474], ["H", 0.6667, 0.1667, 0.2474], ["H", 0.8333, 0.5, 0.2474], ["H", 0.0, 0.8333, 0.2474], ["H", 1.0, 0.3333, 0.2474], ["O", 0.3335, 0.4703, 0.9057], ["O", 0.0948, 0.4532, 0.6555], ["O", 0.9697, 0.1496, 0.9245], ["O", 0.9856, 0.028, 0.9626], ["Ge", 0.9245, 0.6661, 0.76], ["B", 0.0245, 0.1541, 0.9511], ["B", 0.2476, 0.0051, 0.9037], ["B", 0.0494, 0.7764, 0.6275], ["O", 0.6034, 0.8515, 0.8366], ["O", 0.2198, 0.6142, 0.7486], ["O", 0.8961, 0.4954, 0.6582], ["B", 0.3509, 0.0531, 0.7578], ["Ge", 0.8333, 0.0045, 0.6261], ["O", 0.482, 0.4952, 0.6148], ["O", 0.7752, 0.5138, 0.8218], ["O", 0.7047, 0.3379, 0.6148], ["Ge", 0.5291, 0.677, 0.7004], ["B", 0.2005, 0.4086, 0.8949], ["O", 0.8568, 0.3395, 0.7063], ["O", 0.4186, 0.3342, 0.8682], ["O", 0.7003, 0.3757, 0.9598], ["O", 0.5, 0.5716, 0.8112], ["O", 0.5567, 0.6316, 0.8706], ["O", 0.9642, 0.1661, 0.7998], ["O", 0.3709, 0.7325, 0.9639], ["Ge", 0.8263, 0.3544, 0.7408], ["O", 0.8072, 0.33, 0.8069], ["O", 0.8144, 0.6689, 0.7843], ["O", 0.88, 0.9816, 0.7541], ["O", 0.4482, 0.3283, 0.7424], ["B", 0.6776, 0.9828, 0.8263], ["O", 0.1512, 0.2989, 0.8761], ["O", 0.1885, 0.8365, 0.6144], ["O", 0.7645, 0.7226, 0.8275], ["O", 0.1703, 0.0706, 0.8488], ["O", 0.7978, 0.6522, 0.9607], ["O", 0.3611, 0.1315, 0.7006], ["O", 0.3046, 0.2017, 0.6102], ["O", 0.1906, 0.8782, 0.696], ["Ge", 0.4957, 0.7636, 0.6375], ["O", 0.5952, 0.3163, 0.6677], ["O", 0.8925, 0.1496, 0.6974], ["B", 0.108, 0.4387, 0.6279], ["O", 0.2994, 0.9694, 0.9246], ["O", 0.1144, 0.6533, 0.6778], ["O", 0.1041, 0.7795, 0.7759], ["O", 0.0761, 0.8244, 0.8402], ["Ge", 0.3332, 0.3501, 0.6273], ["O", 0.8287, 0.383, 0.9209], ["O", 0.9551, 0.4692, 0.9629], ["O", 0.2349, 0.6901, 0.8533], ["O", 0.9364, 0.7002, 0.6123], ["O", 0.3896, 0.8431, 0.7496], ["Ge", 0.3623, 0.9377, 0.6322], ["O", 0.6769, 0.3703, 0.7408], ["O", 0.1142, 0.2823, 0.9617], ["O", 0.3369, 0.3104, 0.6619], ["B", 0.1536, 0.9251, 0.7836], ["O", 0.2338, 0.1225, 0.9044], ["O", 0.6799, 0.8033, 0.7169], ["O", 0.9658, 0.5807, 0.8801], ["O", 0.8274, 0.2215, 0.759], ["O", 0.6165, 0.8003, 0.9642], ["B", 0.0308, 0.5309, 0.6636], ["O", 0.0563, 0.8059, 0.6548], ["Ge", 0.02, 0.092, 0.7752], ["O", 0.4978, 0.0152, 0.6097], ["Ge", 0.8154, 0.1854, 0.7949], ["B", 0.3392, 0.7174, 0.7348], ["B", 0.3584, 0.5031, 0.8104], ["O", 0.2501, 0.9944, 0.7378], ["B", 0.2733, 0.6566, 0.8295], ["O", 0.0538, 0.4922, 0.6106], ["O", 0.2034, 0.9202, 0.8803], ["O", 0.4245, 0.856, 0.6547], ["B", 0.4346, 0.4366, 0.7328], ["Ge", 0.0669, 0.6681, 0.8521], ["O", 0.9512, 0.9719, 0.6983], ["Ge", 0.2529, 0.7437, 0.7738], ["Ge", 0.95, 0.4259, 0.8949], ["O", 0.7935, 0.1646, 0.965], ["O", 0.7132, 0.0293, 0.925], ["O", 0.3497, 0.1216, 0.9631], ["Ge", 0.7429, 0.3392, 0.6489], ["O", 0.8348, 0.0733, 0.8843], ["O", 0.6701, 0.015, 0.7991], ["O", 0.3648, 0.6737, 0.6138], ["B", 0.8254, 0.1586, 0.8662], ["B", 0.785, 0.633, 0.8119], ["O", 0.5348, 0.683, 0.6644], ["O", 0.8446, 0.1542, 0.6126], ["Ge", 0.6485, 0.5092, 0.9481], ["B", 0.891, 0.0383, 0.6849], ["B", 0.8631, 0.4598, 0.818], ["O", 0.1778, 0.3659, 0.6173], ["O", 0.5526, 0.9746, 0.962], ["B", 0.5393, 0.2812, 0.7451], ["O", 0.3397, 0.4564, 0.747], ["B", 0.6912, 0.0591, 0.9512], ["B", 0.8399, 0.2328, 0.6891], ["O", 0.1187, 0.4633, 0.9023], ["O", 0.002, 0.5463, 0.8236], ["Ge", 0.8548, 0.8729, 0.7264], ["O", 0.3022, 0.7446, 0.8067], ["O", 0.4926, 0.4664, 0.9632], ["O", 0.5081, 0.5159, 0.7108], ["O", 0.9591, 0.9731, 0.6123], ["B", 0.2754, 0.991, 0.9522], ["O", 0.1627, 0.2263, 0.7579], ["O", 0.4885, 0.1474, 0.7544], ["O", 0.2968, 0.0031, 0.7838], ["B", 0.1506, 0.9423, 0.8568], ["B", 0.266, 0.0013, 0.7096], ["Ge", 0.4825, 0.4793, 0.891], ["O", 0.9109, 0.7502, 0.7312], ["B", 0.8427, 0.0843, 0.913], ["B", 0.1187, 0.7796, 0.6765], ["O", 0.1767, 0.8732, 0.9643], ["B", 0.837, 0.4098, 0.9489], ["O", 0.3919, 0.6999, 0.7113], ["O", 0.2799, 0.3909, 0.7937], ["O", 0.617, 0.497, 0.9122], ["Ge", 0.2414, 0.2067, 0.8739], ["Ge", 0.6012, 0.6924, 0.8378], ["O", 0.7676, 0.1042, 0.8403], ["O", 0.6578, 0.8551, 0.6163], ["B", 0.5077, 0.8229, 0.9614], ["O", 0.332, 0.0539, 0.6495], ["O", 0.0617, 0.9663, 0.7878], ["O", 0.7761, 0.2127, 0.6642], ["O", 0.9445, 0.5237, 0.7537], ["O", 0.867, 0.2971, 0.8692], ["O", 0.2883, 0.543, 0.828], ["B", 0.2606, 0.3576, 0.7667], ["O", 0.8222, 0.9816, 0.661], ["Ge", 0.4155, 0.2075, 0.6683]]}, "definitions": "The barrier for holes is the channel's valence edge less the insulator's, and that for electrons is the insulator's conduction edge less the channel's. By our own rule, the glass's valence edge passes over one filled level for every 20 anions, which in oxides usually puts it 0.2 to 0.7 eV under the highest, and with nitrogen can put it further. Its conduction edge passes over up to as many empty levels that are spread over fewer than ten atoms.", "run_times": ["r²SCAN and HSE06 on the channel's crystal (4 atoms): 11 s on 16 vCPUs (Intel Xeon).", "melt, quench and vibrations of the glass with PET-MAD, 6 runs (127 atoms): 1,217 to 2,558 s each on 4 vCPUs (AMD EPYC, Intel Xeon).", "r²SCAN relaxation of the glass in the DFT code, 6 runs (127 atoms): 387 to 857 s each on 16 vCPUs (Intel Xeon).", "levels of the glass in the DFT code, once with HSE06 and twice with dielectric-dependent PBE0, 6 runs (127 atoms): 443 to 646 s each on 16 vCPUs (Intel Xeon).", "melt and quench of the insulator on the channel with PET-MAD, 10 runs (304 atoms): 1,016 to 1,918 s each on 16 vCPUs (AMD EPYC).", "r²SCAN relaxation of the stack in the DFT code, 10 runs (394 atoms): 383 to 2,064 s each on 16 vCPUs (Intel Xeon)."]}